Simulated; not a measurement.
{"material": "amorphous Si₇₄Mg₁₈B₈ oxynitride with 15% N", "nominal_atomic_percent": {"B": 3.01, "Mg": 6.78, "N": 9.35, "O": 52.99, "Si": 27.86}, "how_its_cells_were_made": "The learned potential PET-MAD-S 1.6 cooled 6 melts of about 97 atoms (starting temperature 4000 to 4500 K) at 110 to 120 K/ps, with its pressure corrected to DFT's, to 45% of their starting temperature, and then to 300 K in a few ps. VASP, in r²SCAN+rVV10 without spin, then relaxed each glass's atoms and volume at 0 K. Springs kept the hot anions from pairing. So fast a quench leaves more disorder than a real glass has, and the composition may really crystallise or unmix.", "cell": "Number 3 of 6. One cell's values scatter about the glass's.", "atoms_in_the_cell": {"B": 3, "Mg": 7, "N": 9, "O": 52, "Si": 27}, "structure": {"method": "A learned potential's quench, last relaxed in r²SCAN+rVV10 by our DFT code.", "cubic_cell_side_angstrom": 10.706, "positions_angstrom": {"B": [[9.88, 2.8, 10.48], [8.92, 0.53, 2.09], [1.59, 9.75, 9.12]], "Mg": [[5.28, 6.27, 0.25], [4.99, 8.76, 0.36], [10.26, 7.97, 9.75], [0.62, 0.79, 10.28], [8.39, 1.1, 4.48], [7.06, 3.88, 7.4], [4.31, 5.25, 5.71]], "N": [[6.38, 10.21, 0.29], [4.07, 1.05, 3.72], [3.73, 9.56, 5.88], [8.53, 8.42, 10.7], [10.56, 6.06, 6.7], [5.4, 6.64, 4.64], [2.3, 0.27, 9.23], [3.33, 7.32, 10.49], [9.63, 1.45, 2.89]], "O": [[10.66, 6.35, 4.04], [0.38, 9.69, 9.76], [7.39, 7.97, 3.55], [9.55, 5.95, 1.77], [4.06, 7.47, 7.68], [3.29, 3.94, 7.32], [9.73, 8.57, 7.13], [8.05, 6.79, 5.95], [1.58, 0.93, 2.17], [9.84, 8.48, 2.84], [2.49, 9.6, 3.82], [6.17, 8.34, 6.65], [4.94, 4.38, 0.7], [5.32, 3.44, 3.14], [10.42, 3.55, 5.67], [8.27, 10.57, 9.07], [4.72, 9.9, 8.38], [9.78, 1.96, 9.38], [5.2, 9.26, 3.56], [3.24, 2.7, 1.58], [3.86, 1.36, 7.25], [9.14, 3.89, 0.02], [9.05, 0.31, 0.75], [7.99, 10.43, 2.79], [7.42, 4.29, 1.92], [2.05, 2.38, 5.54], [0.92, 3.25, 3.28], [1.26, 7.33, 1.95], [5.98, 5.44, 6.86], [4.05, 0.26, 1.17], [0.7, 6.54, 10.31], [2.48, 5.23, 1.26], [2.27, 5.97, 8.32], [2.79, 3.76, 9.85], [4.76, 1.44, 9.7], [0.82, 9.99, 5.86], [1.86, 4.98, 5.14], [7.42, 2.08, 7.85], [8.61, 6.9, 8.59], [6.04, 7.56, 9.71], [6.18, 2.08, 1.08], [1.84, 7.57, 5.5], [5.39, 7.35, 1.85], [4.56, 3.15, 5.43], [8.84, 4.34, 7.69], [6.63, 1.69, 4.72], [0.22, 2.45, 0.67], [1.93, 8.6, 8.4], [8.97, 9.83, 4.97], [7.5, 5.86, 10.7], [9.52, 0.63, 6.97], [0.76, 3.84, 8.09]], "Si": [[8.5, 5.04, 0.96], [7.61, 7.32, 9.88], [2.22, 4.4, 8.48], [5.25, 2.23, 4.22], [10.26, 4.4, 7.1], [3.2, 1.2, 2.2], [8.64, 1.21, 8.3], [7.99, 10.0, 10.59], [2.12, 9.16, 5.37], [8.52, 9.08, 3.52], [5.43, 0.83, 0.35], [3.38, 2.59, 6.42], [1.11, 3.51, 4.86], [0.86, 6.31, 5.36], [3.29, 4.0, 0.66], [9.17, 7.02, 7.07], [4.71, 8.86, 7.13], [3.85, 0.55, 8.68], [9.97, 9.92, 6.29], [6.01, 3.54, 1.7], [0.36, 2.04, 2.32], [10.5, 7.02, 2.57], [5.76, 7.71, 3.38], [4.03, 10.08, 4.25], [2.91, 7.37, 8.83], [1.93, 6.66, 0.6], [6.4, 6.8, 6.01]]}}, "density": {"method": "The volume that VASP's r²SCAN+rVV10 gave after the learned potential's quench.", "known_error": "It was 4% from the measured density (root mean square) in 45 oxide glasses and dense films.", "g_per_cm3": 2.6}, "thermal_conductivity": {"method": "Calculated by the harmonic theory of Allen and Feldman, in r²SCAN+rVV10 without spin, by our plane-wave PAW DFT code. That relaxed the cell's atoms again at its volume, to 0.003 eV/Å, and found its force constants by perturbation theory, at 500 eV and Γ. They were interpolated to 4×4×4 wavevectors, with the long-ranged forces of the Born charges. A mode's diffusivity sums its couplings to the others by the heat flux, and we gave that sum's delta function a Gaussian's standard deviation of 1.6 meV, which is four spacings of the lower half of the modes. The modes have Bose–Einstein statistics, and the structure is frozen at every temperature. Anharmonicity, the long free paths of sound waves, any electrons' heat and a film's interfaces are left out.", "known_error": "It usually reads low, and it failed its check on films. For about 55 bulk oxide glasses at room temperature, it gave a median 0.8 of the measured value, and 0.65 to 1.1 for eight in ten. About a quarter of those were measured as diffusivities, which we multiplied by our own heat capacities. For 19 oxide and nitride films the median was 0.8 too, but that range was 0.5 to 1.6, and it predicted the changes between one laboratory's films no better than assuming none. In–Zn and In–Ga–Zn oxides read 0.45 to 0.75, and no oxide of Hf or Zr could be checked. Other temperatures are nearly unchecked, and the cold values can be much lower still, as Si₃N₄'s was at 100 K.", "cautions": ["Some of these results are doubtful; see the notes after them."], "at_300_k_w_per_m_k": 1.04, "along_x_y_and_z_at_300_k_w_per_m_k": [1.02, 1.07, 1.03], "by_temperature_w_per_m_k": {"100 K": 0.479, "150 K": 0.692, "200 K": 0.844, "250 K": 0.955, "300 K": 1.04, "400 K": 1.15, "500 K": 1.22, "600 K": 1.27}, "notes_on_the_results": {"cautions": ["In this cell, some interpolated modes away from Γ are imaginary, and are left out."]}}, "dielectric_response": {"method": "Perturbation theory in r²SCAN+rVV10 by our DFT code, on a shifted 2×2×2 mesh, with the ions' part from the harmonic modes at Γ. One soft mode can dominate that part in a cell.", "known_error": "These weren't themselves checked against measurements. In 356 oxide cells both constants were a median 2% above those of a method in VASP, whose static constant erred by about 25% against measured oxides. That one was 1.6 to 1.8 times too high for five of nine films with much La or Zr, and only 0.4 to 0.6 of the four highest measured constants, those of Nb₂O₅, SrTa₂O₆, LaLuO₃ and a bismuth borate.", "electronic_dielectric_constant": 2.6, "static_dielectric_constant": 6.41, "mean_born_charges_e": {"B": 2.08, "Mg": 2.03, "N": -1.97, "O": -1.73, "Si": 3.22}}, "run_times": ["r²SCAN+rVV10 relaxation, perturbation theory with a field and Allen–Feldman sums in our DFT code (98 atoms): 453 s on 16 vCPUs (AMD EPYC)."]}